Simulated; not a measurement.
{"formula": "Nb2Ga5", "space_group": "P4/mbm", "property": "relaxed structure and formation energy", "method": {"name": "r²SCAN", "program": "dft", "known_error": "On alloys and other crystals with few anions or none in our tests, it missed measured formation enthalpies by 0.05 eV per atom and volumes by 1.5% on average. Its competing phases and elements may have used any of our builds. Put on one zero, their energies agreed within 0.13 meV per atom in nine of ten, but about one magnetic run in fifty ended in another state."}, "notes": ["A learned potential took the relaxation's first steps, and DFT finished it. No distortion of lower symmetry was looked for, except any that an order of spins or orbitals brings, so the crystal may be unstable against one.", "The hull is built from a list of measured and predicted phases of these elements, in the same method. Most of those were relaxed by a learned potential and then loosely by DFT, which in a few left the potential's cell as it was.", "In our tests the cohesive energies of 22 transition metals missed by 0.4 eV per atom on average, and a compound carries its elements' errors in proportion.", "The states at the Fermi level are averaged over about 0.1 eV.", "A label such as Ga1 counts that element's sites, in the structure's order.", "The formation energy is relative to bcc Nb and α-Ga.", "Our list of phases has no other structure of this formula, so none was compared."], "values": {"formation_energy_eV_per_atom": -0.314, "energy_above_hull_meV_per_atom": 51, "cohesive_energy_eV_per_atom": 4.18, "band_gap_eV": 0.0, "states_at_fermi_level_per_eV_per_atom": 0.36, "unenhanced_sommerfeld_coefficient_mJ_per_K2_per_mol_of_atoms": 0.86, "density_g_per_cm3": 7.45, "volume_Å3_per_atom": 17.02, "magnetic_order": "none", "dimensions_of_bonding": 3, "is_polar": false, "nearest_neighbours_Å": {"Ga–Ga": 2.75, "Nb–Ga": 2.75}, "neighbours": {"Nb": "10 Ga (2 at 2.75, 4 at 2.78 and 4 at 2.82 Å) and 2 Nb at 2.80 Å", "Ga1": "4 Nb at 2.75 Å and 6 Ga (4 at 2.75 and 2 at 2.80 Å)", "Ga2": "6 Ga at 2.75 to 3.04 Å and 4 Nb (2 at 2.78 and 2 at 2.82 Å)"}, "lowest_mixture_of_other_formulas": [{"formula": "Nb5Ga13", "space_group": "Cmmm", "share_of_atoms": 0.857, "formation_energy_eV_per_atom": -0.363, "structure_is_from": "the Materials Project"}, {"formula": "NbGa2", "space_group": "Pnma", "share_of_atoms": 0.143, "formation_energy_eV_per_atom": -0.378, "structure_is_by_analogy": true}], "energy_above_that_mixture_meV_per_atom": 51}, "structure": {"cell": {"a": 9.219, "c": 2.804}, "sites": [["Nb", "4g", 0.1811, 0.6811, 0], ["Ga", "2c", 0, 0.5, 0.5], ["Ga", "8j", 0.0592, 0.2076, 0.5]], "relaxed_in": "r²SCAN", "before_relaxation": {"source": "a calculated one, made by putting other elements into a structure from the Materials Project or the Crystallography Open Database and relaxing it with the learned potential PET-OMat", "space_group": "P4/mbm", "cell": {"a": 9.365, "c": 2.796}, "sites": [["Nb", "4g", 0.1812, 0.6812, 0], ["Ga", "2c", 0, 0.5, 0.5], ["Ga", "8j", 0.06, 0.2091, 0.5]]}}, "notes_on_the_results": {"notes": ["The relaxed crystal is itself among the listed phases, one built by analogy with a form of V₂Ga₅.", "No lower state came from starting with parallel or opposed spins."]}, "run_times": {"relaxation_and_ground_state": ["The learned potential PET-MAD, first guess at the structure, which DFT may not use (14 atoms): 9 s on 4 vCPUs (AMD EPYC).", "r²SCAN single point, 11 runs: from 8 s (14 atoms, 40 k-points, spin-polarised) to 63 s (28 atoms, 81 k-points, spin-polarised, light settings) on 4 vCPUs, summing to 4.9 min.", "r²SCAN relaxation (14 atoms, 144 k-points, 6 steps): 24 s on 4 vCPUs (Intel Xeon 6975P-C).", "r²SCAN single point with band energies (14 atoms, 180 k-points, bands at 120 k-points): 71 s on 4 vCPUs (Intel Xeon Platinum 8259CL).", "Together these used 26 vCPU-minutes."]}}